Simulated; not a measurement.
{"material": "amorphous SiO₂/largely crystalline HfO₂ with an oxide layer of 50% Ga and 50% Tc", "family": "dipole layers between amorphous silica and largely crystalline hafnia", "design": {"dopant": "Ga", "codopant": "Tc", "share": 50}, "added_cations_1e14_per_cm2": {"Ga": 3.63, "Tc": 3.63}, "method": "Learned potentials made this structure. NEP89 quenched the two films, and PET-MAD relaxed them, and then, with every mass set to 25 u, melted the middle of the stack at 5000 K, held it at 3200 K for 4.5 ps, cooled it to 1400 K in 9 ps and then to 100 K, and relaxed it. r²SCAN at 500 eV (PAW, Γ point, dipole correction) then relaxed it for up to 12 steps, towards 0.12 eV/Å. Atoms tagged 0 stayed where the potentials put them, and those tagged 2 moved as one body. The undoped stacks' and crystalline oxides' values were calculated beforehand in the DFT code, with the same PAW files. A threshold shift is the vacuum step of a blank, which is the same stack with a layer of HfO₂, less this stack's. In trials with Tc alone, no chain of bonds joined the silica to the hafnia in 8 of 11 cells. The shift of such a cell is that of two separate faces with the oxide between them, and not of a bonded gate stack.", "check_against_measurements": "This method missed its check: for six elements, differences between mean shifts were 0.32 V off, where 0.25 was allowed and predicting no change gives 0.44. That supports a large change's direction, and not its size. The other quantities are unchecked. No measured shift was compared for Ga. No measured shift was compared for Tc.", "limits": "There is no silicon channel, gate metal or fixed charge, and the layer was put at the interface by hand. The potentials have no explicit long-range electrostatics. PET-MAD's energies favour large dipoles more than r²SCAN's do, so it probably exaggerates differences between layers. The slab's free faces can set its gap. The melt's height is fixed by an assumed volume for each oxide, which the added thickness mostly repeats.", "note": "This is one small glass. Its step scatters from glass to glass by 0.6 to 1.2 V, depending on the layer, so only the mean of many is a prediction. A state's shares are as the DFT code divides it among the atoms, and another division would give other shares.", "zero_of_the_shifts": "The blank only adds HfO₂ to HfO₂, which should shift nothing, yet its vacuum step lies 0.26 ± 0.05 V from that of the stack with no layer, for an unknown cause. So the zero of these shifts is unsure by about that much, and those from the blank were mostly more negative than the measured ones. This layer's mean shift is negative from the blank and positive from the stack with no layer, so the calculation doesn't show which way it moves a threshold.", "threshold_shift_of_all_cells_V": {"mean": -0.066, "standard_error": 0.079, "cells": 108, "mean_from_the_stack_with_no_layer": 0.228}, "r2SCAN": {"vacuum_step_hafnia_less_silica_eV": -0.813, "slab_gap_eV": 0.876, "highest_filled_state_shares": {"O": 0.95, "Si": 0.0, "Hf": 0.05, "Ga": 0.0, "Tc": 0.0}, "lowest_empty_state_shares": {"O": 0.49, "Si": 0.0, "Hf": 0.02, "Ga": 0.02, "Tc": 0.47}, "threshold_shift_V": -0.602, "largest_force_left_eV_per_angstrom": 1.305, "dopants": {"Ga": {"effective_coordination_number": 4.0, "oxygen_bond_angstrom": 1.865, "share_of_its_oxygens_on_Si": 0.43, "share_of_its_oxygens_on_Hf": 0.43}, "Tc": {"effective_coordination_number": 3.97, "oxygen_bond_angstrom": 1.719, "share_of_its_oxygens_on_Si": 0.0, "share_of_its_oxygens_on_Hf": 0.47}}, "Si_O_Si_bridges": 44, "oxygens_on_one_Si": 8, "O_O_bonds": 0}, "structure_from_the_learned_potentials": {"cell_angstrom": [10.5, 10.5, 30.0], "elements": "O O O O O Si Si O Si Si Si O Si Si O O O Si O Si Si O O Si Si Si O O O O O Si O O O O O O O O Si O O O Si O O O O O O O O Si O O O Si Si O Si Si Si O Si O Si O O O O O Hf O O O Hf O Hf O O O O O O O Hf O O O Hf Hf O O O O Hf O O O O O O Hf Hf O Hf O Hf O O Hf O O Hf Hf O O Hf O Hf O Hf O Hf O Hf O O Hf O Hf O O Hf O O O O O O O Hf Hf Ga Ga O O O O O Tc O O O O O O Tc O Tc O O O O O O O O Ga Tc Ga", "tags": "1010110000001111001011010011000100110011101000010101110010110100101101102112222212121122122122212121111111122221112221122112111222121212212112111111111111111111111111111111", "positions_angstrom": [[9.898, 7.355, 10.778], [6.463, 9.793, 5.132], [8.574, 5.489, 12.538], [7.145, 3.904, 5.513], [7.496, 2.999, 12.815], [9.384, 0.739, 8.934], [5.062, 9.721, 5.97], [4.737, 3.018, 6.056], [2.286, 0.317, 6.05], [1.471, 7.931, 7.319], [6.609, 5.971, 8.406], [3.157, 4.156, 7.786], [2.282, 5.302, 11.809], [9.711, 5.801, 11.377], [1.174, 8.018, 8.892], [2.663, 1.563, 13.282], [5.326, 6.929, 8.031], [5.747, 4.28, 6.248], [3.146, 6.53, 12.406], [3.699, 2.698, 7.246], [0.356, 8.569, 10.17], [4.349, 2.214, 11.218], [3.79, 0.089, 5.414], [3.692, 2.624, 12.662], [8.681, 3.822, 6.081], [6.807, 9.943, 8.4], [10.008, 9.928, 9.736], [4.2, 8.109, 10.308], [4.597, 8.189, 5.861], [6.177, 4.528, 7.799], [0.676, 4.201, 8.425], [3.668, 1.671, 9.848], [8.748, 3.639, 7.701], [8.982, 10.395, 5.193], [1.627, 8.934, 11.157], [6.55, 6.448, 9.993], [1.889, 9.407, 6.762], [8.011, 6.479, 7.685], [9.76, 2.178, 9.616], [7.74, 0.69, 8.893], [2.148, 4.056, 9.061], [4.516, 2.015, 8.465], [5.84, 2.07, 17.634], [9.978, 0.842, 7.409], [9.97, 1.032, 5.794], [5.452, 10.163, 7.51], [8.366, 7.775, 5.37], [2.293, 2.554, 9.696], [2.732, 6.909, 7.067], [1.394, 9.821, 18.202], [0.962, 0.732, 5.186], [3.751, 2.775, 16.116], [5.021, 2.713, 13.651], [3.233, 9.265, 10.99], [9.45, 2.54, 5.434], [2.49, 1.681, 6.924], [0.674, 5.444, 12.017], [7.912, 9.303, 5.711], [5.826, 7.88, 10.469], [6.56, 9.094, 9.731], [9.066, 6.73, 6.425], [7.287, 4.614, 13.133], [4.341, 6.862, 6.721], [4.889, 5.607, 5.816], [6.489, 1.907, 13.479], [9.337, 5.275, 5.743], [9.731, 3.69, 8.999], [3.364, 0.089, 10.024], [0.046, 7.358, 6.755], [2.503, 5.151, 10.191], [9.322, 4.786, 10.138], [7.828, 9.237, 7.345], [9.64, 9.408, 23.328], [8.121, 3.926, 19.446], [7.14, 9.51, 20.254], [0.253, 0.658, 23.048], [6.972, 7.658, 24.419], [5.82, 2.408, 24.858], [4.381, 2.406, 23.338], [3.012, 9.4, 24.8], [9.42, 9.411, 21.328], [0.568, 5.908, 24.864], [9.007, 3.277, 16.461], [5.821, 5.911, 24.858], [6.932, 4.612, 14.743], [9.377, 8.027, 18.968], [6.972, 4.159, 24.424], [3.011, 5.903, 24.812], [1.543, 9.253, 20.917], [0.254, 4.156, 23.051], [9.638, 2.408, 23.33], [8.381, 7.739, 20.666], [2.975, 0.656, 22.853], [5.501, 4.156, 23.042], [3.012, 2.398, 24.817], [4.605, 10.208, 14.974], [9.639, 5.908, 23.327], [4.498, 2.69, 20.941], [0.569, 2.405, 24.868], [5.608, 7.098, 17.428], [6.717, 1.764, 15.149], [5.07, 9.736, 18.018], [9.432, 5.962, 21.184], [6.356, 0.042, 16.455], [3.054, 4.013, 20.588], [5.084, 7.344, 14.477], [5.019, 6.576, 19.542], [5.502, 7.654, 23.032], [4.383, 5.904, 23.337], [2.978, 7.644, 22.852], [8.259, 2.412, 24.796], [1.477, 0.541, 20.114], [6.717, 1.515, 20.24], [6.771, 6.702, 20.194], [1.72, 7.653, 24.437], [1.719, 4.153, 24.444], [8.228, 4.158, 22.839], [1.381, 4.315, 15.908], [2.24, 7.416, 20.951], [8.228, 0.662, 22.839], [6.969, 0.659, 24.421], [9.446, 2.403, 21.252], [5.324, 10.47, 20.002], [8.26, 9.409, 24.788], [10.192, 4.179, 20.561], [1.488, 2.705, 20.566], [8.474, 0.61, 20.745], [2.976, 4.146, 22.86], [0.57, 9.406, 24.865], [4.385, 9.404, 23.33], [8.045, 10.39, 17.447], [1.721, 0.654, 24.439], [6.015, 7.965, 12.128], [0.256, 7.659, 23.043], [6.176, 3.2, 19.259], [5.821, 9.408, 24.851], [8.26, 5.912, 24.791], [6.767, 4.378, 17.497], [8.23, 7.656, 22.836], [4.497, 9.255, 21.224], [10.303, 4.374, 18.553], [5.499, 0.658, 23.036], [9.803, 9.585, 17.953], [5.787, 3.431, 15.962], [4.911, 6.526, 12.737], [3.17, 10.475, 13.919], [1.461, 5.522, 20.688], [10.019, 0.584, 19.379], [6.439, 0.498, 12.757], [4.223, 5.253, 16.033], [5.921, 5.109, 12.418], [8.737, 4.453, 17.62], [1.094, 6.826, 14.669], [4.746, 4.66, 19.211], [9.76, 8.364, 13.375], [2.877, 4.001, 12.566], [10.085, 8.689, 16.116], [3.852, 9.518, 12.478], [4.519, 6.95, 16.096], [8.842, 5.971, 16.939], [0.393, 8.341, 14.605], [1.603, 9.593, 14.383], [6.942, 9.298, 15.082], [1.261, 1.855, 17.084], [3.165, 7.926, 16.489], [3.966, 6.039, 21.187], [2.535, 3.924, 18.435], [3.334, 0.479, 19.397], [3.293, 7.728, 19.213], [3.179, 9.382, 18.243], [2.217, 3.232, 16.874], [5.861, 9.456, 13.588]]}, "structure_after_r2SCAN": {"cell_angstrom": [10.5, 10.5, 30.0], "elements": "O O O O O Si Si O Si Si Si O Si Si O O O Si O Si Si O O Si Si Si O O O O O Si O O O O O O O O Si O O O Si O O O O O O O O Si O O O Si Si O Si Si Si O Si O Si O O O O O Hf O O O Hf O Hf O O O O O O O Hf O O O Hf Hf O O O O Hf O O O O O O Hf Hf O Hf O Hf O O Hf O O Hf Hf O O Hf O Hf O Hf O Hf O Hf O O Hf O Hf O O Hf O O O O O O O Hf Hf Ga Ga O O O O O Tc O O O O O O Tc O Tc O O O O O O O O Ga Tc Ga", "tags": "1010110000001111001011010011000100110011101000010101110010110100101101102112222212121122122122212121111111122221112221122112111222121212212112111111111111111111111111111111", "positions_angstrom": [[9.939, 7.364, 10.81], [6.463, 9.793, 5.132], [8.572, 5.51, 12.449], [7.145, 3.904, 5.513], [7.513, 2.991, 12.589], [9.379, 0.745, 8.931], [5.062, 9.721, 5.97], [4.737, 3.018, 6.056], [2.286, 0.317, 6.05], [1.471, 7.931, 7.319], [6.609, 5.971, 8.406], [3.157, 4.156, 7.786], [2.29, 5.29, 11.748], [9.727, 5.788, 11.318], [1.177, 8.024, 8.893], [2.697, 1.597, 13.208], [5.326, 6.929, 8.031], [5.747, 4.28, 6.248], [3.113, 6.547, 12.348], [3.699, 2.698, 7.246], [0.358, 8.587, 10.166], [4.385, 2.215, 11.164], [3.79, 0.089, 5.414], [3.739, 2.643, 12.599], [8.681, 3.822, 6.081], [6.807, 9.943, 8.4], [10.003, 9.93, 9.721], [4.188, 8.109, 10.246], [4.597, 8.189, 5.861], [6.177, 4.528, 7.799], [0.676, 4.201, 8.425], [3.661, 1.671, 9.826], [8.748, 3.639, 7.701], [8.982, 10.395, 5.193], [1.634, 8.956, 11.145], [6.553, 6.446, 9.98], [1.889, 9.407, 6.762], [8.011, 6.479, 7.685], [9.763, 2.182, 9.616], [7.736, 0.696, 8.888], [2.149, 4.055, 9.048], [4.516, 2.015, 8.465], [5.908, 2.125, 17.454], [9.978, 0.842, 7.409], [9.97, 1.032, 5.794], [5.452, 10.163, 7.51], [8.366, 7.775, 5.37], [2.289, 2.557, 9.694], [2.732, 6.909, 7.067], [1.535, 9.918, 17.682], [0.962, 0.732, 5.186], [3.759, 2.591, 15.958], [5.087, 2.69, 13.563], [3.235, 9.271, 10.939], [9.45, 2.54, 5.434], [2.49, 1.681, 6.924], [0.677, 5.308, 11.896], [7.912, 9.303, 5.711], [5.813, 7.875, 10.402], [6.569, 9.096, 9.721], [9.066, 6.73, 6.425], [7.298, 4.592, 12.975], [4.341, 6.862, 6.721], [4.889, 5.607, 5.816], [6.553, 1.88, 13.281], [9.337, 5.275, 5.743], [9.729, 3.688, 8.987], [3.348, 0.092, 9.976], [0.046, 7.358, 6.755], [2.558, 5.163, 10.141], [9.284, 4.814, 10.07], [7.828, 9.237, 7.345], [9.737, 9.59, 22.946], [8.244, 4.085, 19.137], [7.247, 9.696, 19.897], [0.35, 0.84, 22.666], [7.069, 7.839, 24.036], [5.917, 2.59, 24.476], [4.478, 2.588, 22.956], [3.109, 9.581, 24.418], [9.523, 9.587, 20.952], [0.665, 6.09, 24.482], [9.108, 3.376, 16.164], [5.918, 6.093, 24.476], [6.986, 4.552, 14.572], [9.587, 8.16, 18.635], [7.07, 4.34, 24.042], [3.108, 6.084, 24.43], [1.638, 9.456, 20.537], [0.351, 4.338, 22.669], [9.734, 2.59, 22.948], [8.5, 7.918, 20.287], [3.072, 0.838, 22.471], [5.598, 4.338, 22.66], [3.109, 2.58, 24.435], [4.674, 10.191, 14.852], [9.736, 6.09, 22.944], [4.606, 2.901, 20.574], [0.666, 2.587, 24.486], [5.434, 7.122, 17.084], [6.834, 1.708, 14.933], [5.168, 9.786, 17.778], [9.526, 6.149, 20.813], [6.488, 0.005, 16.226], [3.167, 4.246, 20.218], [5.02, 7.337, 14.305], [5.093, 6.814, 19.223], [5.599, 7.836, 22.65], [4.48, 6.086, 22.955], [3.075, 7.826, 22.47], [8.356, 2.593, 24.414], [1.579, 0.804, 19.858], [6.84, 1.714, 19.977], [6.891, 6.912, 19.737], [1.818, 7.835, 24.055], [1.816, 4.335, 24.062], [8.325, 4.34, 22.457], [1.529, 4.279, 15.485], [2.285, 7.607, 20.595], [8.325, 0.844, 22.456], [7.066, 0.84, 24.039], [9.597, 2.556, 20.871], [5.462, 10.66, 19.688], [8.356, 9.59, 24.406], [10.276, 4.371, 20.2], [1.605, 2.922, 20.206], [8.599, 0.791, 20.373], [3.073, 4.327, 22.478], [0.666, 9.587, 24.483], [4.482, 9.586, 22.948], [8.173, 10.493, 17.193], [1.818, 0.836, 24.057], [6.014, 7.946, 12.046], [0.353, 7.84, 22.661], [6.271, 3.384, 19.016], [5.918, 9.59, 24.469], [8.357, 6.094, 24.408], [6.852, 4.422, 17.206], [8.327, 7.838, 22.454], [4.6, 9.395, 20.827], [10.383, 4.625, 18.18], [5.596, 0.84, 22.654], [9.989, 9.72, 17.626], [5.846, 3.344, 15.753], [4.898, 6.492, 12.57], [3.23, 10.525, 13.848], [1.54, 5.698, 20.317], [10.188, 0.719, 19.036], [6.439, 0.483, 12.552], [4.325, 4.998, 15.668], [5.906, 5.076, 12.288], [8.807, 4.586, 17.28], [0.486, 7.141, 13.842], [4.848, 4.886, 18.882], [9.722, 9.414, 12.967], [2.951, 4.032, 12.518], [9.89, 8.884, 15.699], [3.882, 9.535, 12.407], [4.383, 6.71, 15.79], [8.81, 6.085, 16.546], [0.198, 8.766, 14.178], [1.68, 9.666, 14.365], [7.008, 9.236, 14.848], [1.215, 2.002, 16.971], [2.854, 7.33, 16.086], [4.034, 6.236, 20.835], [2.636, 4.132, 18.052], [3.408, 0.684, 19.086], [3.319, 7.888, 18.848], [3.27, 9.599, 18.033], [2.262, 3.264, 16.595], [5.868, 9.452, 13.412]]}, "run_times": ["melt and quench of 2 cells with the learned potential PET-MAD, 64 runs (172 atoms): 3,094 to 6,171 s each on 4 vCPUs (AMD EPYC, Intel Xeon).", "r²SCAN relaxation, 128 runs (172 atoms): 133 to 1,219 s each on 16 vCPUs (AMD EPYC, Intel Xeon).", "HSE06 single point, 4 runs (172 atoms): 680 to 1,584 s each on 16 vCPUs (AMD EPYC, Intel Xeon)."]}